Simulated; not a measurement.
{"formula": "Dy2Pt9Ge3", "space_group": "C2/c", "property": "Bader charges", "method": {"name": "r²SCAN, with Bader's analysis of the density", "program": "our DFT code", "known_error": "In our tests on ten compounds of lanthanides with 4f in the core, our DFT code's charge on the lanthanide was 0.03 to 0.08 e higher than VASP's, and no other element's differed by more."}, "notes": ["Sites are numbered by element in the order of the structure's list, and are given only where an element's atoms differ by 0.05 e or more.", "A Bader charge is not an oxidation state: in a salt it's usually smaller, and in an alloy it also counts how the atoms share the space.", "Our own script averages the atoms' charges, and gives any maximum of the density on a bond between two like atoms of a non-metal or metalloid to those atoms.", "Electrons between the atoms, as in an electride, count as an atom's unless the density has a maximum there.", "The values leave out spin–orbit coupling.", "The remaining notes are on the crystal's structure and ground state.", "Dy is calculated as trivalent, with its 4f electrons held in the core, so their moment and levels are left out. Its PAW file is pslibrary's, regenerated with an added f projector that was set by agreement with VASP.", "The ground state's values with spin–orbit coupling are our DFT code's without it, plus the changes that VASP finds in r²SCAN, since our DFT code can't add it with our PAW files that hold 4f electrons in the core."], "values": {"mean_charges_e": {"Dy": 1.78, "Pt": -0.63, "Ge": 0.7}, "charges_of_unlike_sites_e": {"Pt1": -0.57, "Pt2": -0.73, "Pt3": -0.57, "Pt4": -0.53, "Pt5": -0.72}, "mean_basin_volumes_Å3": {"Dy": 14.2, "Pt": 18.8, "Ge": 12.0}}, "structure": {"cell": {"a": 13.406, "b": 7.776, "c": 10.052, "beta": 116.72}, "sites": [["Dy", "8f", 0.1688, 0.0851, 0.2515], ["Pt", "4e", 0, 0.3654, 0.25], ["Pt", "8f", 0.0598, 0.0832, 0.9248], ["Pt", "8f", 0.1058, 0.307, 0.7423], ["Pt", "8f", 0.1138, 0.4112, 0.0792], ["Pt", "8f", 0.2227, 0.4186, 0.4208], ["Ge", "4c", 0.25, 0.25, 0], ["Ge", "8f", 0.0899, 0.2286, 0.4974]], "relaxed_in": "r²SCAN", "starting_structure": "a calculated one from the Materials Project"}, "ground_state": {"method": "r²SCAN", "program": "our DFT code", "energy_above_hull_meV_per_atom": 12, "magnetic_order_without_4f_moments": "none"}, "run_times": {"this_property": ["Our DFT code, r²SCAN single point with Bader charges (28 atoms, 192 k-points): 49 s on 16 vCPUs (AMD EPYC)."]}}